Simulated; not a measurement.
{"formula": "LaPt2GeSi", "space_group": "P4/nmm", "property": "orbital make-up of the electronic states", "method": {"name": "r²SCAN, with Löwdin's projections of the states", "program": "our DFT code", "known_error": "In our tests on 61 crystals, our DFT code and VASP agreed within 0.05 eV on a centre and 1 point on a share nine times in ten, but another choice of orbitals often changes a share by 10 to 60% of itself, and typically moves a centre by 0.1 eV, or by 0.3 for an early metal's d and 0.7 for a metal's p."}, "notes": ["Our DFT code projects the states on free atoms' orbitals, made orthogonal by Löwdin's method, and our own script averages over energy, so counts and shares are approximate.", "A shell's centre is the mean energy of the middle 80% of its filled states, over all its element's atoms, and its marks are the means around their 10% and 90% points. Its count includes its share of the bonds, so a formally empty shell has one too.", "Energies are from the Fermi level, and states are counted down to −12 eV, or −17 for La 5d, Ge 4s, Ge 4p and Si 3p. A shell may have gaps between its marks, so its centre is a mean and needn't be a level. Weight in a distant band can pull a mark far out, and the centre too.", "Densities of states are of both spins, and are converged to about 5%, except beside narrow peaks and in dips. Those at the Fermi level are averaged over about 0.1 eV, so beside a steep edge they take in its tail.", "The rest of the states lies in shells that aren't named, such as most elements' outer s, or in no orbital, as between the atoms. Most metals' empty p shells aren't projected on, so their neighbours' counts and shares take in part of that weight.", "The d shell of La is wide enough to take in part of the neighbours' states, so its weight in the filled states and at the Fermi level can be too high.", "The f shell of La is empty in the free atom, so its count is mixed in from other states, and its weight in the filled states and at the Fermi level depends much on the projection.", "These states are calculated without spin–orbit coupling, which would split Pt 5d."], "values": {"filled_shells": {"La 5d": {"electrons_per_atom": 2.2, "centre_eV": -2.97, "lower_mark_eV": -8.3, "upper_mark_eV": -0.4}, "La 4f": {"electrons_per_atom": 0.2, "centre_eV": -2.36, "lower_mark_eV": -5.8, "upper_mark_eV": -0.3}, "Pt 5d": {"electrons_per_atom": 8.9, "centre_eV": -4.06, "lower_mark_eV": -6.0, "upper_mark_eV": -2.0}, "Ge 4s": {"electrons_per_atom": 1.4, "centre_eV": -8.95, "lower_mark_eV": -11.2, "upper_mark_eV": -2.4}, "Ge 4p": {"electrons_per_atom": 2.7, "centre_eV": -3.77, "lower_mark_eV": -7.4, "upper_mark_eV": -0.8}, "Si 3p": {"electrons_per_atom": 2.8, "centre_eV": -4.0, "lower_mark_eV": -6.3, "upper_mark_eV": -0.6}}, "states_at_the_fermi_level_per_eV_per_atom": 0.51, "mean_states_per_eV_per_atom_in_ranges_from_the_fermi_level": {"−1.5 to 0 eV": 0.5, "−0.3 to 0 eV": 0.48, "0 to 0.3 eV": 0.49, "0 to 1.5 eV": 0.37}, "shares_at_the_fermi_level_percent": {"La 5d": 27, "Pt 5d": 26, "Si 3p": 19, "Ge 4p": 11, "Ge 4s": 4, "La 4f": 4, "the rest": 9}, "states_at_the_fermi_level_per_eV_per_atom_of_its_element": {"La 5d": 0.7, "La 4f": 0.092, "Pt 5d": 0.34, "Ge 4s": 0.1, "Ge 4p": 0.29, "Si 3p": 0.49}}, "structure": {"origin_choice": 2, "cell": {"a": 4.361, "c": 9.918}, "sites": [["La", "2c", 0.25, 0.25, 0.2536], ["Pt", "2a", 0.75, 0.25, 0], ["Pt", "2c", 0.25, 0.25, 0.6331], ["Ge", "2b", 0.75, 0.25, 0.5], ["Si", "2c", 0.25, 0.25, 0.8765]], "relaxed_in": "r²SCAN", "starting_structure": "a calculated one from the Open Quantum Materials Database"}, "ground_state": {"method": "r²SCAN", "program": "our DFT code", "energy_above_hull_meV_per_atom": 0, "magnetic_order": "none"}, "notes_on_the_results": {"notes": ["Within 1.5 eV of the Fermi level the density of states, per eV and atom and averaged over about 0.1 eV, is highest (0.66) at −0.80 eV. It stays above half of that from −2.28 to +0.72 eV, which reaches beyond those 1.5 eV. Within 1.5 eV of the Fermi level it is lowest (0.27) at +1.25 eV."]}, "run_times": {"this_property": ["Our DFT code, r²SCAN single point with density of states (10 atoms, 256 k-points, 1,575-point k-mesh for the density of states): 17 s on 16 vCPUs (AMD EPYC)."]}}